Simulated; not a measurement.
{"formula": "NiSnSe4", "space_group": "C2/m", "property": "Bader charges", "method": {"name": "r²SCAN+rVV10, with Bader's analysis of the density", "program": "our DFT code", "known_error": "In our tests on over 100 crystals, our DFT code's and VASP's mean charges of an element differed by 0.01 e in the median, and by about 0.3 e at most, in perchlorates, where our DFT code's match a calculation with all the electrons."}, "notes": ["Sites are numbered by element in the order of the structure's list, and are given only where an element's atoms differ by 0.05 e or more.", "A Bader charge is not an oxidation state: in a salt it's usually smaller, and in an alloy it also counts how the atoms share the space.", "Our own script averages the atoms' charges, and gives any maximum of the density on a bond between two like atoms of a non-metal or metalloid to those atoms.", "Electrons between the atoms, as in an electride, count as an atom's unless the density has a maximum there.", "The values leave out spin–orbit coupling."], "structure": {"cell": {"a": 11.377, "b": 3.705, "c": 6.372, "beta": 100.37}, "sites": [["Ni", "2a", 0, 0, 0], ["Sn", "2d", 0, 0.5, 0.5], ["Se", "4i", 0.1325, 0, 0.3454], ["Se", "4i", 0.3818, 0, 0.0979]], "relaxed_in": "r²SCAN+rVV10", "starting_structure": "a calculated one from the Open Quantum Materials Database"}, "values": {"mean_charges_e": {"Ni": 0.54, "Sn": 1.34, "Se": -0.47}, "charges_of_unlike_sites_e": {"Se1": -0.55, "Se2": -0.39}, "mean_basin_volumes_Å3": {"Ni": 10.8, "Sn": 16.4, "Se": 26.2}}, "ground_state": {"method": "r²SCAN+rVV10", "program": "our DFT code", "energy_above_hull_meV_per_atom": 62, "magnetic_order": "none"}, "notes_on_the_results": {"notes": ["The remaining notes are on the crystal's structure and ground state.", "The crystal's relaxation began in space group P-1 with 6 atoms in the primitive cell, and ended within 0.03 Å of the higher symmetry of space group C2/m."]}, "run_times": {"this_property": ["Our DFT code, r²SCAN+rVV10 single point with Bader charges (6 atoms, 756 k-points): 21 s on 16 vCPUs (AMD EPYC)."]}}